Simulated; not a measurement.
{"formula": "YN", "space_group": "Fm-3m", "property": "relaxed structure and ground state", "method": {"name": "PBE+D3", "program": "dft", "in_general": "The crystal is relaxed with density functional theory in a plane-wave PAW code, using PBE+D3, with spin. That is PBE, a GGA functional, with the D3(BJ) correction for dispersion forces. DFT starts from a learned potential's guess (PET-MAD or PET-OMat) where that lies near the starting structure, and from the starting structure too where the guess goes far. A few collinear magnetic orders are tried wherever a moment survives, and the relaxation keeps the starting symmetry unless such an order lowers it. All this is at 0 K, for perfectly ordered crystals, without zero-point energy, spin–orbit coupling or a Hubbard U."}, "structure": {"cell": {"a": 4.869}, "sites": [["Y", "4a", 0, 0, 0], ["N", "4b", 0.5, 0.5, 0.5]], "relaxed_in": "PBE+D3", "starting_structure": "a measured one from the Crystallography Open Database", "before_relaxation": {"space_group": "Fm-3m", "cell": {"a": 4.894}, "sites": [["Y", "4a", 0, 0, 0], ["N", "4b", 0.5, 0.5, 0.5]]}}, "values": {"volume_Å3_per_atom": 14.43, "density_g_per_cm3": 5.92, "formation_energy_eV_per_atom": -1.849, "band_gap_eV": 0.17, "least_direct_gap_eV": 0.55, "magnetic_order": "none"}, "measured": ["Measured at an unlisted temperature: a = 4.894 Å (High Temperatures-High Pressures 22, 453, 1990; COD 1538753). The relaxed volume is 1.5% smaller."], "notes_on_the_results": {"notes": ["Relaxed YN: space group Fm-3m, 2 atoms in the primitive cell, 14.43 Å³ per atom, 5.92 g/cm³", "Neighbours: Y has 6 N at 2.43 Å and 12 Y at 3.44 Å [YN₆ octahedron]. N has 6 Y at 2.43 Å.", "Formation energy: −1.849 eV per atom, from hcp Y (space group P6_3/mmc) and N₂ molecules.", "Magnetism: no moments survive from a start with parallel spins.", "Band gap (PBE+D3): 0.17 eV, indirect, from Γ to X. The least direct gap is 0.55 eV, at X."]}, "run_times": {"this_calculation": ["PBE+D3 single point, 5 runs (2 atoms): from 1 s (7×7×7 k-mesh, spin-polarised) to 1 s (7×7×7 k-mesh, light settings) on 4 vCPUs (AMD EPYC), summing to 5 s.", "PBE+D3 relaxation (2 atoms, 9×9×9 k-mesh, 5 steps): 2 s on 4 vCPUs (AMD EPYC).", "PBE+D3 single point with band energies, 2 runs (2 atoms, 9×9×9 k-mesh): 1 s (bands at 146 k-points) and 1 s (bands at 5 k-points) on 4 vCPUs (AMD EPYC).", "s-dftd3, D3 dispersion energies at several volumes (2 atoms): 1 s on 4 vCPUs (AMD EPYC).", "Together these used 40 vCPU-seconds."]}}